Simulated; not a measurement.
{"formula": "MgHgS2", "space_group": "Pmc2_1", "property": "piezoelectric response", "method": {"name": "r²SCAN, from the Berry phases and stresses of strained cells, the Born charges and the vibrations at Γ, at 0 K", "program": "dft", "known_error": "In our tests of r²SCAN on three crystals like wurtzite, d₃₃ was 2 to 20% from the measured one, and a soft crystal's coefficients, or those whose electrons' and atoms' parts largely cancel, can be much further off."}, "notes": ["The coefficients are the independent ones of one domain, in Voigt's notation, with x along a and y in the plane of a and b. e is for a held strain, and d for a free crystal. Both change sign in the inverted crystal.", "The values leave out spin–orbit coupling.", "The remaining notes are on the crystal's structure and ground state.", "The gap in r²SCAN is typically 20 to 30% too narrow, by our tests."], "structure": {"cell": {"a": 4.113, "b": 7.057, "c": 6.689}, "sites": [["Mg", "2a", 0, 0.1691, 0], ["Hg", "2b", 0.5, 0.3271, 0.4958], ["S", "2a", 0, 0.1538, 0.6341], ["S", "2b", 0.5, 0.3259, 0.1121]], "relaxed_in": "r²SCAN", "starting_structure": "a calculated one from the Alexandria database"}, "values": {"largest_longitudinal_e_C_per_m2": 0.5, "largest_longitudinal_d_pC_per_N": 10.7, "largest_shear_d_pC_per_N": 22.1, "size_of_hydrostatic_d_pC_per_N": 1.6, "largest_longitudinal_g_mV_m_per_N": 91.9, "largest_thickness_coupling_k2_percent": 2.4, "largest_shear_thickness_coupling_k2_percent": 6.4, "largest_clamped_film_e31f_C_per_m2": 0.59, "largest_harvesting_figure_GPa": 3.1, "e_C_per_m2": {"e15": 0.32, "e24": 0.24, "e31": 0.36, "e32": 0.34, "e33": -0.5}, "d_pC_per_N": {"d15": 22.1, "d24": 15.4, "d31": 6.3, "d32": 6.0, "d33": -10.7}, "elastic_constants_GPa": {"C11": 84.0, "C12": 49.1, "C13": 43.2, "C22": 79.9, "C23": 42.3, "C33": 95.9, "C44": 15.4, "C55": 14.5, "C66": 16.3}}, "ground_state": {"method": "r²SCAN", "program": "dft", "energy_above_hull_meV_per_atom": 35, "magnetic_order": "none"}, "notes_on_the_results": {"notes": ["The longitudinal e is largest in size along c, at −0.50 C/m². Of that, +0.69 comes from the electrons with the atoms held, and −1.19 from the atoms' shifts.", "A plate's most nearly longitudinal thickness vibration has a coupling k² of up to 2.4%, with the plate's normal along c. Along it, the static permittivity with the cell held is 12.0, and the stiffness against stretching is 96 GPa. A shear thickness vibration's k² is up to 6.4%, with the normal along (x, y, z) = (0.51, 0.00, 0.86). Its motion is along (x, y, z) = (0.91, 0.00, −0.42), with an e of 0.39 C/m² in size and a stiffness at zero field of 20.7 GPa. The static permittivity along that normal is 12.2.", "In a film that its substrate holds in the plane, the transverse coefficient e₃₁,f, which is the charge on its faces for a stretch in the plane, is up to 0.59 C/m² in size, with the film's normal along c. With that normal, e₃₁,f is +0.59 C/m² for a stretch along (x, y, z) = (1.00, 0.00, 0.00), against +0.56 for one across that. Of the +0.59, −0.64 comes from the electrons with the atoms held, and +1.23 from the atoms' shifts. The harvesting figure e₃₁,f²/ε is up to 3.1 GPa, with the normal along c, where the film's relative permittivity is 12.3.", "In size, the largest longitudinal d is 10.7 pC/N, along c. The largest voltage coefficient g of a plate with electrodes on its faces, which is d over the free crystal's permittivity, both along its normal, is 91.9 mV m/N, along c. The largest shear coefficient of any cut is 22.1 pC/N in size, with the field along a, and the shear in a plane that contains the field. The hydrostatic coefficient, which is the polarisation that an equal pressure on all sides gives, is 1.6 pC/N in size. For a field along the polar axis, in whichever sense gives the larger result, the least of the three principal strain coefficients is −6.3 pC/N."]}, "run_times": {"this_property": ["r²SCAN DFPT Γ-point phonons, permittivity and Born charges with their ground state (8 atoms, 90 k-points, further k-points of its own for the field's response): 52 s on 16 vCPUs (AMD EPYC).", "r²SCAN single point with Berry-phase polarisation, 7 runs (8 atoms, 200 k-points): 17 to 23 s each on 4 vCPUs (AMD EPYC), summing to 2.4 min.", "Together these used 24 vCPU-minutes."]}}